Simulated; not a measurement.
{"step": "Si• + H₂O → Si–OH + H", "site": "a dangling bond on Si, backed by three C", "place": "0.8 Å into the 4H-SiC from interface 1, the Si face, (0001), of 4H-SiC under Al₂O₃", "stack": "Al₂O₃ on 4H-SiC(0001)", "series": ["a molecule that passivates one dangling bond and frees an H atom (at H158, a dangling bond on Si, backed by three C) in a stack of Al₂O₃ on 4H-SiC(0001), by the molecule"], "model": "The clean cell has 285 atoms and is 11.1 × 11.1 Å in the plane. It repeats 12 Å of 4H-SiC and 12 Å of amorphous Al₂O₃, with no vacuum. The cell is a periodic stack of 12 Å of 4H-SiC(0001), at its own r²SCAN lattice in the plane, and 12 Å of amorphous Al₂O₃, of about 3.1 g/cm³. The channel's two faces have 13 Si–O, 7 C–Al, 6 C–O, 2 C–H and 2 Si–H bonds. The film has just enough oxygen to close every shell. The learned potentials NEP89 and PET-MAD melted the film and cooled it over about 90 ps, with restraints that kept the faces' chosen bonds, the layers and a small dipole, and kept it from crystallising. It was chosen from several such quenches for a clean gap and a weak field in the channel, in r²SCAN. r²SCAN made and undid 12 defects in it, to let it settle, and relaxed its atoms and its period. A real interface has many local structures, and this is only one model. The disorder of so small a cell leaves a built-in field of about 0.9 V/nm in the film, in HSE06, which shifts its levels with depth.", "method": "Plane-wave PAW DFT in our DFT code, with waves that fade out about a cutoff of 510 eV and end at 561, the one k-point (¼, ¼, ¼) and 0.01 eV of Gaussian smearing. A model of springs sketched routes for this step, with its possible partners and the sides from which they meet. A learned potential followed those, and proposed 4 routes. The meta-GGA r²SCAN took a single point at each one's top, and relaxed the ends of each, with all atoms free in a fixed lattice. It ran a climbing-image nudged elastic band of five inner images on 2 of them, and the one with about the lowest top is given, with a preference for the named bonds and for low ends. The screened hybrid HSE06 then relaxed that route's ends and band again. The values in the double range-separated hybrid HISS and the long-range corrected hybrid LC-ωPBE are single points on HSE06's structures. The values in r²SCAN+rVV10 and the GGA RPBE are single points on r²SCAN's structures. The periodic images of each stage's fitted dipole are removed by this study's own model of layered dielectrics. Every functional's start, top and end were solved with a search for lower electronic states. This is one step at one site of one model, and another mechanism can be lower. The energies have no vibrations, tunnelling or temperature.", "known_errors": "Against 10 measured activation energies of H₂'s reaction with dangling bonds and of the H's loss, with zero-point terms, HSE06 was 0.35 eV off on average (16% of their size). That missed our marks, but beat predicting no change between like cases. The others' mean misses were: HISS 0.36 eV (17%), r²SCAN 0.39 eV (18%). At the Si and Ge of a channel, its barriers counted from H₂ in the gas were on average 0.33 eV too low (21%), and its energies to free an H atom 0.48 eV too high (18%). Some of the measured barriers count from H₂ dissolved in the oxide, which could move that first error by 0.1 eV (6%) either way. Those are all in Si, SiGe, SiC or SiO₂, and no other material's, passivant's or step's energy was checked. In 162 cases drawn at random, a wider search from another seed found a top over 0.1 eV lower in r²SCAN for 11, by up to 1.05 eV (65% of its barrier). In 124 cases, VASP's r²SCAN barrier on the same structures differed by 0.01 eV on average (0.9%). A site alone was relaxed once from the clean stack's structure, with no search for lower forms. ", "notes": ["In HSE06 and r²SCAN the program warned that an end may lie above its minimum, which would make the barrier from it too low.", "In HSE06 the path from the start has to climb at least 2.50 eV out of a well past the top, which is more than its barrier. So no rate is given that way.", "In HSE06 the path passes a well of at least 2.50 eV, so it is more than one step, and only one of its tops was climbed.", "In HSE06 and r²SCAN the path dips at least 2.37 eV under its end on that side of the top, so the barrier from that dip is higher.", "In r²SCAN the path from the start has to climb at least 2.72 eV out of a well past the top, which is more than its barrier. So no rate is given that way.", "In r²SCAN the path passes a well of at least 2.72 eV, so it is more than one step, and only one of its tops was climbed."], "conventions": "The reaction energy is the end's less the start's. Each is this route's own local minimum, with the reactants or the products side by side, and their lowest form can lie well under it. Atoms keep their numbers in the clean stack, but for added ones and the site's own H, which follow those, and z runs across the layers. Each near atom is given in one periodic image, so a bond may cross the cell's edge. An IAO charge is an atom's charge in our DFT code's intrinsic atomic orbitals.", "bonds_in_HSE06": {"broken": ["O286–H288"], "formed": ["Si143–O286"]}, "barrier_eV": {"HSE06": 0.27, "HISS": 0.47, "LC-ωPBE": 0.65, "r²SCAN": 0.26, "r²SCAN+rVV10": 0.25, "RPBE": 0.03}, "reverse_barrier_eV": {"HSE06": 0.65, "HISS": 0.95, "LC-ωPBE": 1.2, "r²SCAN": 0.74, "r²SCAN+rVV10": 0.75, "RPBE": 0.27}, "reaction_energy_eV": {"HSE06": -0.38, "HISS": -0.48, "LC-ωPBE": -0.54, "r²SCAN": -0.49, "r²SCAN+rVV10": -0.5, "RPBE": -0.24}, "eV over the neutral dangling bond alone and H₂O in the gas": {"start": {"HSE06": 0.08, "HISS": 0.01, "LC-ωPBE": 0.05, "r²SCAN": -0.17, "r²SCAN+rVV10": -0.42, "RPBE": 0.54}, "top": {"HSE06": 0.35, "HISS": 0.48, "LC-ωPBE": 0.7, "r²SCAN": 0.09, "r²SCAN+rVV10": -0.17, "RPBE": 0.57}, "end": {"HSE06": -0.31, "HISS": -0.47, "LC-ωPBE": -0.5, "r²SCAN": -0.66, "r²SCAN+rVV10": -0.92, "RPBE": 0.29}}, "agreement_of_the_functionals": {"spread_of_the_barrier": "0.62 eV, where HSE06's barrier is 0.27 eV", "all_give_the_reaction_energy_one_sign": true}, "paths": {"HSE06": {"distance_along_it_angstrom": [0.0, 0.93, 2.71, 4.65, 6.14, 8.04, 10.04], "uncorrected_energy_eV": [0.0, 0.28, -2.28, -2.75, -2.46, -0.25, -0.38], "lengths_angstrom": {"Si143–O286": [2.95, 2.27, 1.69, 1.69, 1.69, 1.69, 1.69], "O286–H288": [0.97, 0.99, 2.24, 3.42, 3.91, 3.29, 2.76]}}, "r²SCAN": {"distance_along_it_angstrom": [0.0, 0.91, 2.58, 4.55, 6.14, 8.04, 9.97], "uncorrected_energy_eV": [0.0, 0.26, -2.35, -2.85, -2.56, -0.13, -0.49], "lengths_angstrom": {"Si143–O286": [2.96, 2.28, 1.69, 1.7, 1.7, 1.69, 1.69], "O286–H288": [0.97, 0.99, 2.21, 3.23, 3.87, 3.5, 2.71]}}}, "hydrogen's_vibrations_in_r²SCAN": {"moving_atoms_with_all_others_held": ["H288"], "harmonic_modes_per_cm": {"start": [645, 1164, 3520], "top": [739, 1246, 3185], "end": [191, 393, 422]}, "note": "The top's unstable mode needs atoms that are held here, so it isn't among these, and the top's zero-point term keeps a mode too many.", "zero_point_energy_to_add_eV": {"barrier": {"H": -0.01, "D": -0.007}, "reverse_barrier": {"H": 0.258, "D": 0.183}, "reaction_energy": {"H": -0.268, "D": -0.19}}}, "electrons_in_HSE06": {"gap of 4H-SiC, eV": 3.13, "start": {"iao_charges": {"O286": -0.69, "H287": 0.39, "H288": 0.39, "Si143": 0.77}, "hirshfeld_spins": {"Si143": 0.51}, "localised orbitals over the valence edge of 4H-SiC": [{"eV": 1.47, "spin": "up", "filling": 1.0, "largest_shares": {"Si143": 0.43, "O286": 0.07, "C126": 0.07, "C127": 0.07}}]}, "top": {"iao_charges": {"O286": -0.66, "H287": 0.4, "H288": 0.4, "Si143": 0.93}, "hirshfeld_spins": {"Si143": 0.24, "O286": 0.08, "Si111": 0.04, "Si112": 0.04}, "localised orbitals over the valence edge of 4H-SiC": [{"eV": 3.19, "spin": "up", "filling": 1.0, "largest_shares": {"Si143": 0.22, "O286": 0.07, "C126": 0.04, "C127": 0.04}}]}, "end": {"iao_charges": {"O286": -0.75, "H287": 0.4, "H288": 0.04, "Si143": 1.28}, "hirshfeld_spins": {"H288": 0.68}, "localised orbitals over the valence edge of 4H-SiC": [{"eV": 3.39, "spin": "down", "filling": 0.0, "largest_shares": {"H288": 0.26}}]}}, "ends_in_HSE06": {"start": [{"atom": "O286", "bonds_angstrom": {"H287": 0.966, "H288": 0.968}, "bond_angles_degrees": [103.7]}, {"atom": "H287", "bonds_angstrom": {"O286": 0.966}}, {"atom": "H288", "bonds_angstrom": {"O286": 0.968}}, {"atom": "Si143", "bonds_angstrom": {"C131": 1.872, "C127": 1.883, "C126": 1.885}, "bond_angles_degrees": [111.3, 111.5, 112.0]}], "end": [{"atom": "O286", "bonds_angstrom": {"H287": 0.97, "Si143": 1.688, "Al274": 2.281}, "bond_angles_degrees": [108.6, 114.0, 129.6]}, {"atom": "H287", "bonds_angstrom": {"O286": 0.97}}, {"atom": "H288", "bonds_angstrom": {}}, {"atom": "Si143", "bonds_angstrom": {"O286": 1.688, "C131": 1.869, "C126": 1.869, "C127": 1.874}, "bond_angles_degrees": [104.2, 105.8, 109.9, 110.9, 111.2, 114.7]}]}, "near_atoms_in_HSE06_angstrom": {"start": {"H288": [-0.17, -0.02, 0.38], "O286": [-0.42, -0.9, 0.71], "H287": [0.3, -1.47, 0.39], "O162": [1.39, 1.13, -0.5], "Si143": [-0.73, -0.93, -2.22], "Al175": [2.64, 0.29, 0.45], "O159": [-1.66, 2.14, -0.5], "Si147": [1.38, 1.27, -2.11], "O161": [2.42, -1.4, -0.45], "C131": [0.98, -0.44, -2.79], "O215": [2.22, -0.35, 2.14], "O199": [-2.69, -0.07, 1.67], "C127": [-2.04, 0.31, -2.77], "Al274": [-2.81, -1.75, 0.86], "O257": [-1.61, -2.93, 1.7], "O154": [-3.62, -0.26, -0.48], "O211": [-0.31, 3.23, 2.02], "O196": [-0.98, 0.83, 3.74], "O157": [0.1, -3.98, -0.49], "C126": [-1.16, -2.68, -2.78], "O153": [-2.68, -3.14, -0.47], "Al281": [-1.67, 2.43, 2.95], "O202": [2.24, -3.41, 1.47], "Si138": [-2.86, -3.15, -2.14], "Si116": [0.97, -0.44, -4.67], "Si112": [-2.03, 0.3, -4.66], "C98": [-0.74, -0.93, -5.3], "Si111": [-1.16, -2.66, -4.67]}, "top, those over 0.1 Å from the start": {"H288": [0.0, 0.0, 0.0], "O286": [-0.47, -0.87, -0.03], "H287": [0.22, -1.52, 0.16], "O257": [-1.56, -2.82, 1.67]}, "end, those over 0.1 Å from the start": {"H288": [-0.04, 0.73, 1.42], "O286": [-0.95, -1.04, -0.49], "H287": [-0.48, -0.35, 0.0], "O199": [-2.58, -0.04, 1.62], "Al274": [-2.76, -1.69, 0.74], "O257": [-1.51, -2.8, 1.64]}}, "other_routes_in_r²SCAN": ["Its top lies 0.00 eV over the given one's, and in it O286–H287 also breaks and O162–H287 also forms."], "run_times": ["r²SCAN relaxation in our DFT code (285 atoms): 49 s on 16 vCPUs (AMD EPYC).", "r²SCAN single point with a search for lower states in our DFT code, 5 runs (284 to 287 atoms): 80 to 618 s each on 16 vCPUs (AMD EPYC, AMD EPYC 9755, Intel Xeon).", "sketches of the reaction's routes from a model of springs: 4 s on 2 vCPUs (Intel Xeon).", "searches for saddles and their ends with a learned potential, and not DFT (287 atoms): 69 s on one shared H100.", "r²SCAN single point in our DFT code, 4 runs (287 atoms): 54 to 95 s each on 16 vCPUs (AMD EPYC, Intel Xeon).", "r²SCAN relaxation of a reaction's end in our DFT code, 11 runs (284 to 287 atoms): 124 to 669 s each on 16 vCPUs (AMD EPYC, AMD EPYC 9755, Intel Xeon, Intel Xeon 6975P-C, Intel Xeon Platinum 8259CL, Intel Xeon Platinum 8488C).", "r²SCAN elastic band in our DFT code, 2 runs (287 atoms): 4,698 to 7,483 s each on 16 vCPUs (AMD EPYC, Intel Xeon).", "HSE06 relaxation in our DFT code (285 atoms): 221 s on 16 vCPUs (AMD EPYC).", "HSE06 single point with a search for lower states in our DFT code, 2 runs (284 to 285 atoms): 29 to 33 s each on one H200.", "HSE06 relaxation of a reaction's end in our DFT code, 2 runs (287 atoms): 22 to 23 s each on one H100.", "HSE06 elastic band in our DFT code (287 atoms): 449 s on one H100.", "HSE06 single point with a search for lower states in our DFT code, 3 runs (287 atoms): 37 to 43 s each on one H100.", "HSE06 relaxation of a reaction's end in our DFT code (284 atoms): 20 s on one H200.", "HISS single point with a search for lower states in our DFT code, 4 runs (284 to 287 atoms): 43 to 49 s each on one H100.", "HISS single point with a search for lower states in our DFT code (285 atoms): 75 s on one H200.", "RPBE single point with a search for lower states in our DFT code, 5 runs (284 to 287 atoms): 59 to 401 s each on 16 vCPUs (AMD EPYC, AMD EPYC 9755, Intel Xeon).", "r²SCAN+rVV10 single point with a search for lower states in our DFT code, 5 runs (284 to 287 atoms): 79 to 448 s each on 16 vCPUs (AMD EPYC, AMD EPYC 9755, Intel Xeon).", "LC-ωPBE single point with a search for lower states in our DFT code, 3 runs (287 atoms): 63 to 90 s each on one H100.", "LC-ωPBE single point with a search for lower states in our DFT code, 2 runs (284 to 285 atoms): 56 to 71 s each on one H200.", "r²SCAN displacements of hydrogen in our DFT code, 3 runs (287 atoms): 413 to 538 s each on 16 vCPUs (Intel Xeon, Intel Xeon 6975P-C)."]}